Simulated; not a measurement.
{"formula": "K3InV2Cl9", "space_group": "P-3m1", "property": "band gap", "method": {"name": "HSE06, without phonons or spin–orbit coupling", "program": "dft", "known_error": "In our tests on 44 magnetic insulators of 3d metals, HSE06 missed the measured gap, mostly an edge of absorption, by 0.7 eV on average, and was usually too wide."}, "notes": ["Whether the gap is direct is judged in the zone of the magnetic cell, which is twice as large as the crystal's primitive cell and folds its bands.", "HSE06 can hold up moments and open a false gap in a compound that is really a metal, as many with one d electron or a mixed valence are.", "HSE06 with spin–orbit coupling isn't set up here for magnets.", "Spin–orbit coupling, which is left out, may change this gap.", "The remaining notes are on the crystal's structure and ground state.", "r²SCAN+U+rVV10 can choose the wrong magnetic order, or give one to a crystal that really has none."], "caution": "The crystal's structure or ground state is in some doubt; see the notes after the results.", "values": {"band_gap_eV": 0.31, "gap_type": "indirect, but nearly direct", "least_direct_gap_eV": 0.32, "band_gap_with_spin_orbit_eV": null, "sizes_of_the_largest_moments_within_atomic_spheres_μB": {"V": 2.1}}, "structure": {"cell": {"a": 6.963, "c": 9.992}, "sites": [["K", "1a", 0, 0, 0], ["K", "2d", "1/3", "2/3", 0.2613], ["In", "1b", 0, 0, 0.5], ["V", "2d", "1/3", "2/3", 0.8504], ["Cl", "3e", 0.5, 0, 0], ["Cl", "6i", 0.1691, 0.8309, 0.7213]], "relaxed_in": "r²SCAN+U+rVV10 (U = 1 eV on V)", "starting_structure": "a calculated one from the Alexandria database"}, "ground_state": {"method": "r²SCAN+U+rVV10", "program": "dft", "energy_above_hull_meV_per_atom": 131, "band_gap_eV": 0.12, "magnetic_order": "antiferromagnetic", "kind_of_order_is_decided_in_this_method": false}, "notes_on_the_results": {"notes": ["The remaining notes are on the crystal's structure and ground state.", "The magnetic order is undecided, since a last start reached a state below the one that is given, and no other orders were tried there.", "Relaxed from bonds that are long and short in turn from ion to ion, which the starting structure's symmetry forbids, the crystal reaches a state with opposed spins that lies 359 meV per V below the state that is given, with a gap of about 0.5 eV. That shifts atoms by up to 1.06 Å, and the gain includes any tilts or other moves that come with it. So it would distort, and the values are the undistorted crystal's.", "In its magnetic order, a distortion strains the crystal by up to 1.1% and shifts atoms by up to 0.07 Å, which is averaged out in the structure that is given."]}, "run_times": {"this_property": ["HSE06 single point with band energies, 3 runs (30 atoms, 12 k-points, bands at 7 k-points, spin-polarised): 73 s to 2.2 min each on 32 vCPUs (Intel Xeon), summing to 4.7 min.", "PBEsol+U single point, 2 runs (30 atoms, 4 k-points, spin-polarised): 15 to 20 s each on 4 vCPUs (Intel Xeon).", "PBEsol+U search for the lowest filling of the orbitals (30 atoms, 4 k-points, spin-polarised, light settings): 5.0 min on 4 vCPUs (Intel Xeon).", "Together these used 2.9 vCPU-hours."]}}